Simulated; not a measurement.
{"formula": "Ca3Ni2Si2", "space_group": "Pbcm", "property": "orbital make-up of the electronic states", "method": {"name": "r²SCAN, with Löwdin's projections of the states", "program": "our DFT code", "known_error": "In our tests on 61 crystals, our DFT code and VASP agreed within 0.05 eV on a centre and 1 point on a share nine times in ten, but another choice of orbitals often changes a share by 10 to 60% of itself, and typically moves a centre by 0.1 eV, or by 0.3 for an early metal's d and 0.7 for a metal's p."}, "notes": ["Our DFT code projects the states on free atoms' orbitals, made orthogonal by Löwdin's method, and our own script averages over energy, so counts and shares are approximate.", "A shell's centre is the mean energy of the middle 80% of its filled states, over all its element's atoms, and its marks are the means around their 10% and 90% points. Its count includes its share of the bonds, so a formally empty shell has one too.", "Energies are from the Fermi level, and states are counted down to −12 eV, or −17 for Si 3p. A shell may have gaps between its marks, so its centre is a mean and needn't be a level. Weight in a distant band can pull a mark far out, and the centre too.", "Densities of states are of both spins, and are converged to about 5%, except beside narrow peaks and in dips. Those at the Fermi level are averaged over about 0.1 eV, so beside a steep edge they take in its tail.", "The rest of the states lies in shells that aren't named, such as most elements' outer s, or in no orbital, as between the atoms. Most metals' empty p shells aren't projected on, so their neighbours' counts and shares take in part of that weight.", "The empty d shell of Ca is projected on for the shares, and not for the counts.", "The d shell of Ca is wide enough to take in part of the neighbours' states, so its weight at the Fermi level can be too high."], "structure": {"cell": {"a": 5.59, "b": 7.841, "c": 12.647}, "sites": [["Ca", "4d", 0.1518, 0.2358, 0.25], ["Ca", "8e", 0.369, 0.6151, 0.6035], ["Ni", "8e", 0.1162, 0.522, 0.0837], ["Si", "4c", 0.0958, 0.25, 0], ["Si", "4d", 0.3153, 0.5836, 0.25]], "relaxed_in": "r²SCAN", "starting_structure": "a calculated one from the Alexandria database"}, "values": {"filled_shells": {"Ni 3d": {"electrons_per_atom": 9.0, "centre_eV": -1.92, "lower_mark_eV": -3.1, "upper_mark_eV": -1.0}, "Si 3p": {"electrons_per_atom": 3.9, "centre_eV": -2.43, "lower_mark_eV": -4.3, "upper_mark_eV": -0.6}}, "states_at_the_fermi_level_per_eV_per_atom": 0.36, "mean_states_per_eV_per_atom_in_ranges_from_the_fermi_level": {"−1.5 to 0 eV": 0.68, "−0.3 to 0 eV": 0.41, "0 to 0.3 eV": 0.34, "0 to 1.5 eV": 0.52}, "shares_at_the_fermi_level_percent": {"Ni 3d": 32, "Si 3p": 30, "Ca 3d": 26, "the rest": 13}, "states_at_the_fermi_level_per_eV_per_atom_of_its_element": {"Ca 3d": 0.22, "Ni 3d": 0.4, "Si 3p": 0.38}}, "ground_state": {"method": "r²SCAN", "program": "our DFT code", "energy_above_hull_meV_per_atom": 15, "magnetic_order": "none"}, "notes_on_the_results": {"notes": ["Within 1.5 eV of the Fermi level the density of states, per eV and atom and averaged over about 0.1 eV, is highest (1.16) at the lower end of that range. Within 1.5 eV of the Fermi level it is lowest (0.32) at +0.10 eV."]}, "run_times": {"this_property": ["Our DFT code, r²SCAN single point with density of states, 2 runs (28 atoms, 105 k-points, 648-point k-mesh for the density of states): 3.3 min each on 16 vCPUs (Intel Xeon).", "Of these, the runs added for the analysis of the shells (methods run: r²SCAN) used 53 vCPU-minutes.", "Of these, the runs added for the analysis of the Fermi level (methods run: r²SCAN) used 53 vCPU-minutes.", "A calculation may also rest on runs that weren't added for it."]}}